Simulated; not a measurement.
{"formula": "Nb3Sn", "space_group": "Pm-3n", "property": "sound speeds, the Debye temperature, and rough estimates of the thermal conductivity", "method": {"name": "Christoffel's equation for sound, starting from the crystal as relaxed in rVV10", "program": "VASP 6.6.1", "run_in": "rVV10", "by_quantity": ["Debye temperature, longitudinal speed of sound, transverse speed of sound: rVV10, from the elastic constants"], "in_general": "The elastic constants, from strained cells in the ground state's own method, give the speeds and the Debye temperature. Cahill's model gives the conductivity of a glass, and Slack's formula a rough one for the crystal, with no scattering calculated and the anharmonicity guessed from Poisson's ratio. In our test on 51 measured crystals, with r²SCAN's elastic constants, Slack's was typically off by a factor of 2.6, either way. The ground state's own program gives the stresses. Our own scripts fit the elastic constants to them, and apply the published formulas."}, "structure": {"cell": {"a": 5.353}, "sites": [["Nb", "6c", 0.25, 0, 0.5], ["Sn", "2a", 0, 0, 0]], "relaxed_in": "rVV10", "starting_structure": "a measured one from the Crystallography Open Database"}, "values": {"longitudinal_sound_speed_of_a_polycrystal_in_km/s": 4.87, "shear_sound_speed_of_a_polycrystal_in_km/s": 1.95, "Debye_mean_of_the_sound_speeds_in_km/s": 2.19, "highest_sound_speed_in_any_direction_in_km/s": 5.11, "lowest_sound_speed_in_any_direction_in_km/s": 1.71, "acoustic_impedance_of_a_polycrystal_in_MRayl": 41.9, "Debye_temperature_from_the_elastic_constants_in_K": 244, "least_lattice_thermal_conductivity_at_300_K_by_Cahill's_model_in_W/(m_K)": 0.63, "lattice_thermal_conductivity_at_300_K_by_Slack's_formula_in_W/(m_K)": null}, "notes_on_the_results": {"notes": ["Sound, from the elastic constants by VASP's rVV10: in a polycrystal 4.87 km/s lengthwise and 1.95 in shear, from a bulk modulus of 161 GPa, a shear modulus of 32.6 GPa and a density of 8.61 g/cm³. Its acoustic impedance is 41.9 MRayl.", "The three waves' speeds in km/s are 5.11, 1.71 and 1.71 along a. Over all directions they range from 1.71 to 5.11.", "Debye temperature: 244 K, from a mean speed of 2.19 km/s, which is over the single crystal's directions and weights the slowest waves most.", "Cahill's model gives 0.63 W/(m K) at 300 K for the conductivity that its lattice would have as a glass, which is roughly the least that it could have.", "In rVV10 it is a metal, whose electrons carry and scatter heat, so Slack's estimate is left out."]}, "run_times": {"this_calculation": ["The learned potential PET-OMat, finite-difference Hessian to precondition DFT's relaxation, 2 runs (8 atoms): 9 to 10 s each on 4 vCPUs (Intel Xeon).", "VASP, rVV10 relaxation in a fixed cell for the elastic constants, 2 runs (8 atoms, 13×13×13 k-mesh): 28 min (4 steps) and 33 min (5 steps) on 16 vCPUs.", "Together these used 16 vCPU-hours."]}}